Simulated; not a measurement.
{"film": "amorphous SiOCN with 11% H", "guest": "Cu", "method": "Plane-wave PAW DFT in our DFT code, at Γ, in fixed periodic cells with one added atom of the guest. Many starts were proposed by a learned potential, and r²SCAN found every structure here, with a cutoff of 330 eV, coarse grids and a held total spin. Energies are single points at those structures, with a free spin and the program's search for lower electronic states, in r²SCAN, r²SCAN+rVV10 and PBEsol at 570 eV, and in HSE06 and DD-PBE0 at 510 eV. (The cutoffs are smooth, and the program's warnings quote their upper ends, 10% higher.) Another method may prefer another site, spin or path than r²SCAN's. DD-PBE0 is PBE0 with 1/ε∞ of exact exchange, here 0.36. A full shell with a wide gap was tested for a magnetic state only in r²SCAN. There is no spin–orbit coupling, and no thermal or zero-point term. A cell's highest filled and lowest empty Kohn–Sham levels are given where they lie at the guest, shifted for its images, which can put them outside the gap.", "cells": "The film is modelled by 5 periodic cells, with no surface, which were chosen from 12 for a low energy and a wide gap. Each was built from chosen groups, with no dangling bond, by Wooten, Winer and Weaire's bond switching on our own rough springs, at a chosen 2.25 g/cm³, so its chemistry is assumed, and a deposited film has more defects. The learned potential PET-MAD-S 1.6 then relaxed each, with or without a brief anneal, and kept whichever of 40 or more local disturbances lowered it, and r²SCAN+rVV10 relaxed it to zero stress. This record uses 3 of them.", "check_against_measurements": "We found no measured energy of solution or charge level to check these against. Ten ions' bonds in silica, two silicate glasses and As₂Se₃ were a mean of 3.7% from those in X-ray absorption, and mostly too long, which missed our mark of 3%. The measured ions have compensating charges nearby, which these lack, and six are in a glass of another composition.", "known_errors": "Cells scatter by a median 0.14 eV, and in 10 trials another seed's first search moved the stablest energy by a mean of 0.15 eV (each about 6% of a typical one), and at worst by 0.65 eV. In cells four times as large, 9 energies at charge +1 moved by a mean of 0.02 eV (about 1%), 16 at +2 by 0.10 eV (2%), and 10 at higher charges by 0.25 eV (5%), and at worst by 0.53 eV. About a tenth of charged sites have a potential that is centred away from the guest, and can be further off. VASP's r²SCAN, at the same structures, differed from 21 energies of solution by a mean of 0.04 eV (1.5%). A search twice as hard found a site over 0.1 eV lower for 16 of 81 charges, and ended that much higher for 3. Real films have rarer and deeper sites, and other defects, than a few small cells do, and their density may differ.", "film_alone": {"atoms_in_a_cell": {"Si": 40, "O": 40, "N": 18, "C": 10, "H": 14}, "density_g_per_cm3": 2.35, "r²SCAN_permittivity_at_Γ_as_a_median_of_three_cells": {"static": 4.79, "optical": 2.75}, "gap_at_Γ_eV": {"r²SCAN": 4.75, "r²SCAN+rVV10": 4.66, "PBEsol": 4.15, "HSE06": 5.63, "DD-PBE0": 7.36}}, "definitions": "An energy of solution is that of moving one atom from its own crystal (fcc Cu, relaxed in each semilocal method on a dense mesh), or from the vacuum, to the lowest site found in a cell. Any electrons go to or from the middle of that method's gap. A real contact sets another Fermi level, and each eV higher adds the charge × 1 eV, so a negative energy needn't mean that the metal dissolves. A charge is the whole cell's, and needn't be the guest's oxidation state. Its images are corrected by Kumagai and Oba's scheme. Charges from −1 to +2 were tried. A learned potential relaxed over 100 starts in a cell, in its voids and its bonds, and at each charge r²SCAN relaxed the lowest few and some others. In cell 3 r²SCAN also started from low sites found there for Mg. The guest replaces no atom, so a slow reaction with the film could end lower. A charge has values only if r²SCAN leaves no loose electron, hole or spin in the film in at least half of the cells, though the film's own bonds may take up or give a pair of electrons. A level under 0 or over the gap lies in a band. Two of the film's atoms count as bonded up to 0.33 Å over their covalent radii's sum, unless both are Si, Ge, B or P and they share two or more N, O or C neighbours. A bond is listed as broken or made only if their distance also changes by over 0.5 Å, and a metal's contacts with metals, Si or Ge aren't listed.", "stablest_charge_at_mid-gap": {"r²SCAN": "0", "r²SCAN+rVV10": "0", "PBEsol": "+1", "HSE06": "+1", "DD-PBE0": "+1"}, "its_mean_energy_of_solution_eV": {"from_its_crystal": {"r²SCAN": 2.02, "r²SCAN+rVV10": 2.0, "PBEsol": 1.97}, "from_the_free_atom": {"r²SCAN": -1.88, "r²SCAN+rVV10": -2.13, "PBEsol": -2.11, "HSE06": -1.45, "DD-PBE0": -1.54}}, "references'_moments_μB": {"the_free_atom": 1.0}, "mean_charge_levels_over_the_valence_edge_eV": {"r²SCAN": {"+2/+1": -0.36, "+1/0": 2.29, "0/−1": 2.52}, "r²SCAN+rVV10": {"+2/+1": -0.38, "+1/0": 2.32, "0/−1": 2.52}, "PBEsol": {"+2/+1": -0.69, "+1/0": 2.23, "0/−1": 2.33}, "HSE06": {"+2/+1": 0.18, "+1/−1": 3.13}, "DD-PBE0": {"+2/+1": 1.21, "+1/−1": 4.14}}, "methods_agree_on": {"the_stablest_charge": false, "the_sign_from_its_crystal": true, "the_sign_from_the_free_atom": true}, "by_charge": {"−1": {"mean_from_its_crystal_eV": {"r²SCAN": 2.16, "r²SCAN+rVV10": 2.19, "PBEsol": 2.37}, "mean_from_the_free_atom_eV": {"r²SCAN": -1.73, "r²SCAN+rVV10": -1.95, "PBEsol": -1.71, "HSE06": -0.81, "DD-PBE0": -0.62}, "r²SCAN_lowest_sites": {"cell 1": {"from_its_crystal_eV": 2.74, "charge_correction_in_that_eV": 0.37, "film's_bonds_changed": {"broken": {"N–H": 1}}, "neighbours_Å": "H 1.48, N 1.87", "guest's_Bader_charge_e": 0.3, "cell's_moment_μB": 0, "highest_filled_level": {"over_the_film's_valence_edge_eV": 3.11, "share_on_the_guest": 0.81}, "atoms_within_3.6_Å_of_the_guest_xyz": "H 0.87 -1.19 -0.04; N -1.12 1.50 0.01; H 1.52 -0.76 2.60; Si -2.59 1.52 -0.82; Si -0.95 2.75 1.10; H 0.18 0.26 3.11; H -2.40 -0.59 -2.15; O 1.96 0.86 -2.67; C 0.76 -0.63 3.38; O 0.57 3.35 1.07"}, "cell 2": {"from_its_crystal_eV": 2.32, "charge_correction_in_that_eV": 0.37, "film's_bonds_changed": {"broken": {"N–H": 1}}, "neighbours_Å": "H 1.48, N 1.87", "guest's_Bader_charge_e": 0.32, "cell's_moment_μB": 0, "highest_filled_level": {"over_the_film's_valence_edge_eV": 2.2, "share_on_the_guest": 0.77}, "atoms_within_3.6_Å_of_the_guest_xyz": "H -1.23 -0.17 0.81; N 1.56 0.18 -1.01; H 0.27 -0.34 2.23; H -0.96 -2.10 0.93; Si 1.39 0.06 -2.66; H 1.65 -2.38 -0.89; O 2.28 1.80 0.94; Si 2.78 1.21 -0.49; N 0.44 -0.40 3.25; N -1.26 -3.08 0.78; N -1.55 -2.43 -1.96; O -1.74 0.21 -3.06"}, "cell 3": {"from_its_crystal_eV": 1.43, "charge_correction_in_that_eV": 0.38, "film's_bonds_changed": {"broken": {"Si–C": 1}}, "neighbours_Å": "C 1.92, Si 2.18", "guest's_Bader_charge_e": 0.13, "cell's_moment_μB": 0, "highest_filled_level": {"over_the_film's_valence_edge_eV": 2.84, "share_on_the_guest": 0.8}, "atoms_within_3.6_Å_of_the_guest_xyz": "C 0.06 -1.10 -1.57; Si -0.19 1.50 1.57; H 0.13 -2.16 -1.30; H -0.80 -1.00 -2.24; O -1.96 1.60 -1.01; Si 1.57 -0.69 -2.44; O -1.69 2.31 1.53; O 0.57 2.97 1.21; O 2.88 -0.72 -1.43; O -0.02 1.00 3.20"}}}, "0": {"mean_from_its_crystal_eV": {"r²SCAN": 2.02, "r²SCAN+rVV10": 2.0, "PBEsol": 2.11}, "mean_from_the_free_atom_eV": {"r²SCAN": -1.88, "r²SCAN+rVV10": -2.13, "PBEsol": -1.96, "HSE06": -1.07, "DD-PBE0": -1.0}, "r²SCAN_lowest_sites": {"cell 1": {"from_its_crystal_eV": 2.44, "film's_bonds_changed": {"broken": {"Si–C": 1}}, "neighbours_Å": "C 1.95, O 1.99, Si 2.19", "guest's_Bader_charge_e": 0.26, "cell's_moment_μB": 1.0, "guest's_Hirshfeld_moment_μB": 0.36, "highest_filled_level": {"over_the_film's_valence_edge_eV": 2.12, "share_on_the_guest": 0.35}, "lowest_empty_level": {"over_the_film's_valence_edge_eV": 3.19, "share_on_the_guest": 0.37}, "atoms_within_3.6_Å_of_the_guest_xyz": "C -1.13 -0.67 -1.44; O 1.42 1.38 -0.12; Si -0.29 -1.68 1.36; H -1.78 0.16 -1.71; H -1.73 -1.54 -1.19; Si 0.23 -0.94 -2.60; O 1.04 0.53 -2.67; Si 2.19 1.01 -1.65; O -1.44 -1.20 2.39; H -2.33 2.18 0.51; O 1.27 -2.11 -2.13; N 1.17 -2.06 2.29; Si 1.81 2.54 1.12; O -0.89 -3.14 0.82; O 3.21 -0.24 1.22; N -1.92 2.68 1.30; Si 2.68 -1.78 1.54"}, "cell 2": {"from_its_crystal_eV": 2.4, "film's_bonds_changed": {"broken": {"Si–C": 1}}, "neighbours_Å": "C 1.98, Si 2.18, O 2.30, C 2.31, N 2.38, Si 2.67", "guest's_Bader_charge_e": 0.25, "cell's_moment_μB": 1.0, "guest's_Hirshfeld_moment_μB": 0.24, "highest_filled_level": {"over_the_film's_valence_edge_eV": 2.02, "share_on_the_guest": 0.25}, "lowest_empty_level": {"over_the_film's_valence_edge_eV": 2.82, "share_on_the_guest": 0.26}, "atoms_within_3.6_Å_of_the_guest_xyz": "C -1.22 -1.49 -0.41; Si -0.26 1.01 1.91; O 1.44 -1.39 -1.14; C 0.10 2.25 0.51; N -1.02 0.81 -1.99; Si 0.33 -2.42 -0.60; Si -2.21 -0.33 -1.36; Si 1.97 1.79 0.04; Si -0.71 2.35 -1.20; N 2.84 0.67 1.12; Si -2.08 -2.23 0.98; C 2.39 1.24 -1.78; Si 2.68 -0.59 -1.84; O 0.88 -3.09 0.78; O 1.00 1.04 2.98; O -1.05 -2.23 2.26; N -3.32 0.51 -0.26; Si 2.19 0.00 2.61; O 1.58 -1.52 2.68; Si 0.52 -2.66 2.30"}, "cell 3": {"from_its_crystal_eV": 1.21, "film's_bonds_changed": {"broken": {"Si–C": 1}}, "neighbours_Å": "C 1.94, O 2.05, Si 2.21", "guest's_Bader_charge_e": 0.27, "cell's_moment_μB": 1.0, "guest's_Hirshfeld_moment_μB": 0.39, "highest_filled_level": {"over_the_film's_valence_edge_eV": 1.9, "share_on_the_guest": 0.37}, "lowest_empty_level": {"over_the_film's_valence_edge_eV": 3.04, "share_on_the_guest": 0.39}, "atoms_within_3.6_Å_of_the_guest_xyz": "C 0.47 -0.32 1.85; O -1.69 1.15 0.12; Si 1.68 -0.84 -1.17; H -0.14 -1.19 2.11; H 1.53 -0.58 1.96; Si -2.92 0.33 -0.62; Si 0.07 1.15 2.83; N 2.19 0.43 -2.25; O 3.05 -0.99 -0.24; O 1.43 -2.19 -2.08; Si -2.36 2.17 1.34; O -3.37 -0.75 0.50; O -1.40 1.87 2.61; O 0.91 2.47 2.31"}}}, "+1": {"mean_from_its_crystal_eV": {"r²SCAN": 2.1, "r²SCAN+rVV10": 2.01, "PBEsol": 1.97}, "mean_from_the_free_atom_eV": {"r²SCAN": -1.8, "r²SCAN+rVV10": -2.12, "PBEsol": -2.11, "HSE06": -1.45, "DD-PBE0": -1.54}, "r²SCAN_lowest_sites": {"cell 1": {"from_its_crystal_eV": 2.35, "charge_correction_in_that_eV": 0.32, "film's_bonds_changed": "none", "neighbours_Å": "N 1.87, N 1.88", "guest's_Bader_charge_e": 0.6, "cell's_moment_μB": 0, "atoms_within_3.6_Å_of_the_guest_xyz": "N -1.38 0.13 1.25; N 1.30 0.60 -1.22; H 1.22 1.58 -0.90; H -2.01 -0.68 1.13; Si -2.25 1.50 0.47; O -1.52 2.21 -0.82; Si 2.85 0.16 -0.38; Si 0.72 0.64 -2.90; O 2.74 1.22 0.85; Si -0.83 0.15 3.01; O -0.81 0.15 -3.14; C 1.06 0.22 3.24; O 0.86 2.63 2.02; Si 2.08 1.54 2.31; N 3.21 -1.35 0.37; O 1.17 -3.40 -0.09"}, "cell 2": {"from_its_crystal_eV": 2.25, "charge_correction_in_that_eV": 0.31, "film's_bonds_changed": "none", "neighbours_Å": "N 2.00, O 2.01, N 2.04", "guest's_Bader_charge_e": 0.66, "cell's_moment_μB": 0, "highest_filled_level": {"over_the_film's_valence_edge_eV": 0.3, "share_on_the_guest": 0.79}, "atoms_within_3.6_Å_of_the_guest_xyz": "N -0.07 -1.76 -0.95; O 1.30 1.24 -0.89; N 0.07 0.02 2.04; H -0.20 -1.65 -1.95; O -1.96 -1.33 1.03; Si 1.68 -0.74 2.09; Si -1.44 -2.43 -0.08; Si 2.13 1.84 0.38; Si 1.43 -2.48 -0.40; N 1.29 -2.26 1.32; Si 0.84 1.48 -2.43; Si -1.30 -1.00 2.49; Si -0.01 1.70 2.45; N 1.00 2.67 1.40; O 0.84 0.00 -3.09; O -0.63 2.12 -2.32; C 2.91 0.44 1.28; O 2.79 -1.68 -0.72"}, "cell 3": {"from_its_crystal_eV": 1.69, "charge_correction_in_that_eV": 0.31, "film's_bonds_changed": "none", "neighbours_Å": "N 1.96, N 1.97, O 2.09", "guest's_Bader_charge_e": 0.63, "cell's_moment_μB": 0, "highest_filled_level": {"over_the_film's_valence_edge_eV": -0.25, "share_on_the_guest": 0.64}, "atoms_within_3.6_Å_of_the_guest_xyz": "N 0.40 0.21 -1.90; N -0.66 0.92 1.61; O 0.53 -2.01 0.14; H 1.22 0.82 -1.88; Si -1.07 1.35 -1.77; H -2.05 -1.88 -1.00; Si -2.18 1.70 1.10; Si -0.87 -0.32 2.86; Si 0.48 2.30 1.89; Si 2.16 -2.04 0.62; C -1.65 2.55 -0.43; O 1.87 1.57 1.92; N 2.96 -0.55 0.88; N -2.45 0.33 -1.99; O 0.08 -1.62 2.76; H 3.27 -0.10 0.03; Si 0.57 -1.01 -3.21; Si -0.38 -3.39 -0.22; O 1.20 2.94 -1.43; N -3.46 0.59 0.72"}}}, "+2": {"mean_from_its_crystal_eV": {"r²SCAN": 4.84, "r²SCAN+rVV10": 4.72, "PBEsol": 4.73}, "mean_from_the_free_atom_eV": {"r²SCAN": 0.94, "r²SCAN+rVV10": 0.58, "PBEsol": 0.66, "HSE06": 1.19, "DD-PBE0": 0.93}, "r²SCAN_lowest_sites": {"cell 1": {"from_its_crystal_eV": 5.37, "charge_correction_in_that_eV": 1.27, "film's_bonds_changed": "none", "neighbours_Å": "N 1.99, O 2.01, N 2.09, O 2.13, O 2.42", "guest's_Bader_charge_e": 1.1, "cell's_moment_μB": 1.0, "guest's_Hirshfeld_moment_μB": 0.6, "lowest_empty_level": {"over_the_film's_valence_edge_eV": -0.93, "share_on_the_guest": 0.59}, "atoms_within_3.6_Å_of_the_guest_xyz": "N 0.63 -1.18 -1.47; O 0.33 1.14 1.62; N -1.60 -1.05 0.83; O 2.07 -0.19 0.46; O -1.96 0.83 -1.14; H 0.16 -2.08 -1.36; H -1.71 -1.95 0.35; Si 1.65 0.08 2.06; Si -2.74 0.12 0.13; Si 2.30 -1.34 -0.73; Si -1.30 -1.24 2.66; C 0.58 -1.20 2.95; Si 0.21 -0.78 -3.21; Si -0.70 1.52 2.94"}, "cell 2": {"from_its_crystal_eV": 4.81, "charge_correction_in_that_eV": 1.24, "film's_bonds_changed": "none", "neighbours_Å": "N 1.99, O 1.99, N 2.04, O 2.05", "guest's_Bader_charge_e": 1.07, "cell's_moment_μB": 1.0, "guest's_Hirshfeld_moment_μB": 0.56, "lowest_empty_level": {"over_the_film's_valence_edge_eV": -1.05, "share_on_the_guest": 0.56}, "atoms_within_3.6_Å_of_the_guest_xyz": "N 0.15 -1.67 -1.07; O 1.34 1.22 -0.83; N 0.29 0.18 2.01; O -1.53 -1.09 0.83; H 0.07 -1.56 -2.08; Si -1.22 -2.38 -0.21; Si -1.09 -0.86 2.44; N 1.43 -2.11 1.25; Si 1.89 -0.62 2.07; Si 1.65 -2.39 -0.45; Si 2.30 1.92 0.36; Si 0.98 1.55 -2.41; Si 0.18 1.87 2.45; O -0.50 2.15 -2.31; O 1.02 0.09 -3.11; N 1.19 2.79 1.37; C 3.10 0.53 1.25; O 3.00 -1.57 -0.76"}, "cell 3": {"from_its_crystal_eV": 4.33, "charge_correction_in_that_eV": 1.11, "film's_bonds_changed": {"broken": {"Si–C": 1}, "made": {"Si–N": 1}}, "neighbours_Å": "O 1.97, C 2.00, C 2.13, H 2.22, Si 2.46", "guest's_Bader_charge_e": 0.78, "cell's_moment_μB": 1.0, "guest's_Hirshfeld_moment_μB": 0.37, "highest_filled_level": {"over_the_film's_valence_edge_eV": -1.28, "share_on_the_guest": 0.23}, "lowest_empty_level": {"over_the_film's_valence_edge_eV": -0.39, "share_on_the_guest": 0.37}, "atoms_within_3.6_Å_of_the_guest_xyz": "O -0.34 -1.94 0.11; C -0.91 1.76 0.28; C 1.97 0.82 0.04; H 1.99 0.22 0.97; H 2.06 0.17 -0.85; Si 0.80 2.33 0.03; Si -1.50 -2.04 1.24; Si -2.17 1.89 -1.03; O -1.52 1.28 -2.38; O -1.15 -1.26 2.60; Si -1.46 1.97 2.01; O -0.26 1.39 2.97; Si -0.33 -3.07 -1.19; N -0.48 -2.15 -2.60; O 0.73 2.99 -1.47; H 1.17 0.86 -3.20; O -2.86 -1.38 -1.64; C -3.16 -1.50 0.84"}}}}, "run_times": ["the guest's starting places, by geometry alone, 3 runs: 9 to 10 s each on 4 vCPUs (AMD EPYC).", "relaxations with a learned potential, and not DFT, 24 runs (123 atoms): 5 to 29 s each on one shared H100.", "relaxations at each charge, in r²SCAN at the searches' cutoff, in our DFT code, 3 runs (123 atoms): 85 to 106 s each on one H200.", "relaxations at each charge, in r²SCAN at the searches' cutoff, in our DFT code, 5 runs (123 atoms): 66 to 290 s each on 4 vCPUs (AMD EPYC 9755, Intel Xeon).", "single points in r²SCAN, then r²SCAN+rVV10, then PBEsol, with the search for lower states, in our DFT code, 15 runs (122 to 123 atoms): 45 to 215 s each on 8 vCPUs (AMD EPYC).", "single points in HSE06, then DD-PBE0, with the search for lower states, in our DFT code, 15 runs (122 to 123 atoms): 16 to 44 s each on one H200.", "relaxations of the film with the guest taken out, in r²SCAN at the searches' cutoff, in our DFT code, 4 runs (122 atoms): 117 to 494 s each on 4 vCPUs (AMD EPYC, AMD EPYC 9755, Intel Xeon).", "single points in r²SCAN, with the search for lower states, in our DFT code, 2 runs (122 atoms): 37 to 52 s each on 8 vCPUs (AMD EPYC, AMD EPYC 9755).", "the free atom in r²SCAN, in our DFT code (1 atoms): 21 s on 8 vCPUs (AMD EPYC).", "the free atom in r²SCAN+rVV10, in our DFT code (1 atoms): 31 s on 8 vCPUs (AMD EPYC).", "the free atom in PBEsol, in our DFT code (1 atoms): 10 s on 8 vCPUs (AMD EPYC).", "the free atom in HSE06, in our DFT code (1 atoms): 35 s on 8 vCPUs (AMD EPYC).", "the free atom in DD-PBE0, in our DFT code (1 atoms): 44 s on 8 vCPUs (AMD EPYC).", "the guest's own crystal, relaxed in r²SCAN, in our DFT code (1 atoms): 8 s on 8 vCPUs (AMD EPYC).", "the guest's own crystal, relaxed in r²SCAN+rVV10, in our DFT code (1 atoms): 10 s on 8 vCPUs (AMD EPYC).", "the guest's own crystal, relaxed in PBEsol, in our DFT code (1 atoms): 7 s on 8 vCPUs (AMD EPYC)."]}